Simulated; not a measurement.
{"formula": "KScGeBr6", "space_group": "P-31c", "property": "electric field gradients and quadrupole couplings", "method": {"name": "r²SCAN+rVV10", "program": "dft", "known_error": "In our tests on 74 crystals, 83 quadrupole couplings of various elements lay typically 10% from the measured ones, and within 25% four times in five, though small ones can be far off."}, "notes": ["The gradients are for atoms at rest. Vzz is the tensor's principal value of largest size. A coupling is the size of eQVzz/h, for the isotope's tabulated quadrupole moment Q (Stone, IAEA, INDC(NDS)-0833, 2021).", "The remaining notes are on the crystal's structure and ground state.", "The gap of a halide in r²SCAN+rVV10 is typically 25 to 35% too narrow, by our tests."], "values": {"sites": {"K": {"Vzz_1e21_V_per_m2": -0.34, "asymmetry": 0.0, "isotope": "39K", "quadrupole_coupling_size_MHz": 0.493, "highest_NQR_line_MHz": 0.246}, "Sc": {"Vzz_1e21_V_per_m2": -0.186, "asymmetry": 0.0, "isotope": "45Sc", "quadrupole_coupling_size_MHz": 0.987, "highest_NQR_line_MHz": 0.211}, "Ge": {"Vzz_1e21_V_per_m2": -0.082, "asymmetry": 0.0, "isotope": "73Ge", "quadrupole_coupling_size_MHz": 0.389, "highest_NQR_line_MHz": 0.065}, "Br": {"Vzz_1e21_V_per_m2": -14.4, "asymmetry": 0.45, "Vzz_axis": "at 88° to its shortest bond (to Sc)", "isotope": "79Br", "quadrupole_coupling_size_MHz": 108, "highest_NQR_line_MHz": 55.7}}}, "structure": {"cell": {"a": 7.052, "c": 13.704}, "sites": [["K", "2b", 0, 0, 0], ["Sc", "2c", "1/3", "2/3", 0.25], ["Ge", "2d", "2/3", "1/3", 0.25], ["Br", "12i", 0.0144, 0.3767, 0.137]], "relaxed_in": "r²SCAN+rVV10", "starting_structure": "a calculated one from the Alexandria database"}, "ground_state": {"method": "r²SCAN+rVV10", "program": "dft", "energy_above_hull_meV_per_atom": 20, "magnetic_order": "none"}, "notes_on_the_results": {"notes": ["By Löwdin's projections, Br's p orbital along the axis of Vzz holds 1.91 electrons, and the two across it 1.76 each on average. These counts move charge from anions to cations, so they compare only between sites with like neighbours, and to about 0.03 electron. In our tests an imbalance of under 0.2 electron followed the gradient poorly."]}, "run_times": {"this_property": ["r²SCAN+rVV10 single point with electric field gradients (18 atoms, 75 k-points): 13 s on 16 vCPUs (Intel Xeon).", "r²SCAN+rVV10 single point (18 atoms, 75 k-points): 17 s on 16 vCPUs (Intel Xeon).", "Together these used 8.0 vCPU-minutes."]}}